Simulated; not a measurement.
{"formula": "Pd3AuGa4", "space_group": "R3", "property": "orbital make-up of the electronic states", "method": {"name": "r²SCAN, with Löwdin's projections of the states", "program": "our DFT code", "known_error": "In our tests on 61 crystals, our DFT code and VASP agreed within 0.05 eV on a centre and 1 point on a share nine times in ten, but another choice of orbitals often changes a share by 10 to 60% of itself, and typically moves a centre by 0.1 eV, or by 0.3 for an early metal's d and 0.7 for a metal's p."}, "notes": ["Our DFT code projects the states on free atoms' orbitals, made orthogonal by Löwdin's method, and our own script averages over energy, so counts and shares are approximate.", "A shell's centre is the mean energy of the middle 80% of its filled states, over all its element's atoms, and its marks are the means around their 10% and 90% points. Its count includes its share of the bonds, so a formally empty shell has one too.", "Energies are from the Fermi level, and states are counted down to −12 eV, or −17 for Ga 4s and Ga 4p. A shell may have gaps between its marks, so its centre is a mean and needn't be a level. Weight in a distant band can pull a mark far out, and the centre too.", "Densities of states are of both spins, and are converged to about 5%, except beside narrow peaks and in dips. Those at the Fermi level are averaged over about 0.1 eV, so beside a steep edge they take in its tail.", "The rest of the states lies in shells that aren't named, such as most elements' outer s, or in no orbital, as between the atoms. Most metals' empty p shells aren't projected on, so their neighbours' counts and shares take in part of that weight.", "These states are calculated without spin–orbit coupling, which would split Au 5d."], "structure": {"cell": {"a": 7.001, "c": 8.603}, "sites": [["Pd", "9b", 0.0242, 0.7581, 0], ["Au", "3a", 0, 0, 0.5231], ["Ga", "3a", 0, 0, 0.2167], ["Ga", "9b", 0.1017, 0.4009, 0.4412]], "relaxed_in": "r²SCAN", "starting_structure": "a calculated one, made by putting other elements into a structure from the Materials Project or the Crystallography Open Database and relaxing it with the learned potential PET-OMat"}, "values": {"filled_shells": {"Pd 4d": {"electrons_per_atom": 9.3, "centre_eV": -3.88, "lower_mark_eV": -5.9, "upper_mark_eV": -2.3}, "Au 5d": {"electrons_per_atom": 9.5, "centre_eV": -5.82, "lower_mark_eV": -7.3, "upper_mark_eV": -3.7}, "Ga 4s": {"electrons_per_atom": 1.1, "centre_eV": -7.15, "lower_mark_eV": -10.2, "upper_mark_eV": -1.6}, "Ga 4p": {"electrons_per_atom": 2.1, "centre_eV": -4.51, "lower_mark_eV": -8.8, "upper_mark_eV": -1.1}}, "states_at_the_fermi_level_per_eV_per_atom": 0.17, "mean_states_per_eV_per_atom_in_ranges_from_the_fermi_level": {"−1.5 to 0 eV": 0.28, "−0.3 to 0 eV": 0.15, "0 to 0.3 eV": 0.22, "0 to 1.5 eV": 0.27}, "shares_at_the_fermi_level_percent": {"Ga 4p": 42, "Pd 4d": 27, "Ga 4s": 20, "Au 5d": 5, "the rest": 6}, "states_at_the_fermi_level_per_eV_per_atom_of_its_element": {"Pd 4d": 0.12, "Au 5d": 0.062, "Ga 4s": 0.069, "Ga 4p": 0.14}}, "ground_state": {"method": "r²SCAN", "program": "our DFT code", "energy_above_hull_meV_per_atom": 17, "magnetic_order": "none"}, "notes_on_the_results": {"notes": ["Within 1.5 eV of the Fermi level the density of states, per eV and atom and averaged over about 0.1 eV, is highest (0.47) at −1.25 eV. Within 1.5 eV of the Fermi level it is lowest (0.12) at −0.35 eV."]}, "run_times": {"this_property": ["Our DFT code, r²SCAN single point with density of states (8 atoms, 7×7×7 k-mesh, 13×13×13 k-mesh for the density of states): 27 s on 16 vCPUs (AMD EPYC)."]}}